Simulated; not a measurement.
{"formula": "CaTiF6", "space_group": "Fm-3m", "property": "core-level shift in X-ray photoemission", "of": {"line": "Ti 2p", "reference": "titanium, in space group 194"}, "method": {"name": "r²SCAN without spin–orbit coupling, with a core electron taken out of one atom in a supercell of 64 atoms, and the valence electrons relaxed (ΔSCF). Our own script subtracts the reference crystal's result", "program": "VASP 6.6.1, with our DFT code and pydefect 0.10.1 for a charged supercell's images", "known_error": "Our only tests on halides were five lines of Cl, Br and I, whose shifts lay from 0.3 eV below rough measured ones to 1.7 above them, and in oxides with a gap most shifts were about 1 eV too high."}, "notes": ["The hole leaves the supercell charged. The screening part includes a correction of +0.98 eV for its periodic images, with the electrons' permittivity of 2.0 that our DFT code gives in r²SCAN.", "Counted from the valence band's top, as the known error's measurements of such crystals are too, a shift tells as much of that top as of the atom's charge. Counted from the Fermi level, as most spectra are, the line would lie higher by up to that top's real distance from the conduction band. The top is r²SCAN's, whose error differs between kinds of state, so a small shift between two crystals with unlike tops may be the functional's.", "A positive shift is a higher binding energy than the reference's. The initial-state part is from the level's depth in the ground state, and the screening part is positive where the hole is screened less well than in the reference. Satellites, vibrations and surfaces are left out.", "The level's depth is from the crystal's own cell, and the screening part from two runs of the supercell with the same settings, with the hole and without. There the hole's atom is a species of its own, and the others may have softer PAW files.", "The reference was calculated at its measured structure.", "The remaining notes are on the crystal's structure and ground state.", "A measured crystal that otherwise matches it is reported with a distortion to a lower symmetry, which the calculated one lacks.", "The gap of a halide in r²SCAN is typically 25 to 35% too narrow, by our tests."], "structure": {"cell": {"a": 8.241}, "sites": [["Ca", "4a", 0, 0, 0], ["Ti", "4b", 0.5, 0.5, 0.5], ["F", "24e", 0.2731, 0, 0]], "relaxed_in": "r²SCAN", "starting_structure": "a measured one from the Crystallography Open Database"}, "values": {"binding_energy_from_the_valence_band_top_eV": 456.16, "binding_energy_shift_eV": 2.36, "initial_state_part_eV": -1.16, "screening_part_eV": 3.51, "counted_from": "the valence band's top", "reference_counted_from": "the Fermi level"}, "ground_state": {"method": "r²SCAN", "program": "our DFT code", "energy_above_hull_meV_per_atom": 0, "magnetic_order": "none"}, "notes_on_the_results": {"notes": ["The remaining notes are on the crystal's structure and ground state.", "The crystal's relaxation began in space group R-3m with 8 atoms in the primitive cell, and ended within 0.03 Å of the higher symmetry of space group Fm-3m."]}, "run_times": {"this_property": ["Our DFT code, r²SCAN DFPT permittivity and Born charges with their ground state (8 atoms, 4×4×4 k-mesh): 42 s on 4 vCPUs (Intel Xeon).", "pydefect, image-charge correction: 2 s on 4 vCPUs (AMD EPYC).", "Its runs, timed or not, include those on its reference."]}}